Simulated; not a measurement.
{"formula": "CuV2S4", "space_group": "F-43m", "property": "magnetic ordering temperature, exchange couplings and magnons", "method": {"name": "r²SCAN fit to collinear orders' energies, with a classical Monte Carlo", "program": "The DFT code and UppASD 6.0.2", "known_error": "On insulators in our tests, it came within a quarter of the measured ordering temperature for 8 of 17, and was mostly too high."}, "notes": ["The Curie–Weiss temperature is much rougher than an ordering temperature, and can have the wrong sign where couplings compete.", "A coupling's neighbours are the number of such pairs that an atom of its first site has, on average.", "With the same couplings, quantum spins S would have mean-field and Curie–Weiss temperatures (S + 1)/S times as large as these classical ones.", "The remaining notes are on the crystal's structure and ground state.", "r²SCAN can choose the wrong magnetic order, or give one to a crystal that really has none."], "caution": "Some of these results are doubtful; see the notes after them.", "structure": {"cell": {"a": 9.845}, "sites": [["Cu", "4a", 0, 0, 0], ["Cu", "4c", 0.25, 0.25, 0.25], ["V", "16e", 0.618, 0.618, 0.618], ["S", "16e", 0.3785, 0.3785, 0.3785], ["S", "16e", 0.8667, 0.8667, 0.8667]], "relaxed_in": "r²SCAN", "starting_structure": "a calculated one from the Materials Project"}, "values": {"curie_temperature_K": 321, "mean_field_temperature_K": 587, "curie_weiss_temperature_K": 587, "model_keeps_the_order": true, "magnon_bandwidth_meV": 277, "spin_wave_stiffness_meV_Å2": 388, "exchange_stiffness_pJ_per_m": 3.9, "mean_spins_with_what_they_induce_μB": {"V": 1.5}, "chief_couplings": [{"pair": "V–V", "distance_Å": 3.29, "neighbours": 3, "J_meV": 38.4}, {"pair": "V–V", "distance_Å": 3.68, "neighbours": 3, "J_meV": -1.5}, {"pair": "V–V", "distance_Å": 6.03, "neighbours": 12, "J_meV": 1.9}, {"pair": "V–V", "distance_Å": 6.96, "neighbours": 6, "J_meV": 3.1}]}, "ground_state": {"method": "r²SCAN", "program": "dft", "energy_above_hull_meV_per_atom": 13, "magnetic_order": "ferromagnetic"}, "notes_on_the_results": {"notes": ["The couplings are from the energies of collinear orders, with the relaxed crystal held. 11 runs were made, in cells of up to 28 atoms, of which 2 are left out, for moments that changed their sizes or directions. The k-meshes have 96 to 216 points.", "They are fitted to E = −Σ J e·e over pairs of unit vectors, so a positive J favours parallel spins. There are 5 couplings, out to 7.0 Å, which take in those of longer bonds. Of the couplings, 1 is too small to tell from none, and taken as none. The fit misses the energies by 1.5 meV per spin, where those energies span 110 meV per spin. So large a misfit could hide weak couplings that matter, so the results are rough. In this method it is a metal, whose couplings can reach much further than these cells show, so the fit is rougher than an insulator's.", "All of one atom's couplings add up to: V +152 meV.", "In the model this order is stable against every small turn, so no spiral, canting or other order lies lower.", "The magnons are from linear spin-wave theory without anisotropy. The higher magnons would be broadened by the electrons' spin flips.", "The remaining notes are on the crystal's structure and ground state.", "The V ions lie on a symmetry axis and, by a rough count from the net moment, may have their d level partly filled, and no run started from a Jahn–Teller distortion that alternates from ion to ion. So r²SCAN could have missed a gap that needs such a distortion, or an order of the orbitals or charges.", "Calculated moments can open a gap as narrow as this crystal's in one that is really a metal, as r²SCAN's do in TaSe₂, though a real gap may also be wider."]}, "run_times": {"this_property": ["r²SCAN single point, 10 runs (spin-polarised): from 20 s to 90 s (both of those: 28 atoms, 108 k-points) on 16 vCPUs, summing to 6.2 min.", "r²SCAN single point (14 atoms, 6×6×6 k-mesh, spin-polarised): 26 s on 4 vCPUs (Intel Xeon).", "UppASD, classical Heisenberg Monte Carlo temperature scan with the model's ground state and spin waves (4 spins and 48 couplings per cell, supercells of some thousands of spins): 17 s on 16 vCPUs (AMD EPYC).", "Together these used 1.8 vCPU-hours."]}}